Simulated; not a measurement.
{"title": "F moving from its neighbour to (*Ge)₂(*GeF)GeF, on bare Ge(100), with buckled dimers (p(2×2)) (after 1 F₂)", "sort": "transfer of an end group", "process": "chemical etching, by neutral molecules or atoms in a vacuum, with no ions, light or solvent", "equation": "(*Ge)₂(*GeF)GeF → (*Ge)₂GeF₂ + *Ge", "notation": "A star marks an atom that is bound to the rest of the solid, a dot a dangling bond, and (g) one molecule or atom in the gas.", "surface": "bare Ge(100), with buckled dimers (p(2×2)). The surface had already been through *Ge + *Ge + F₂(g) → *Ge–F + *Ge–F. Each earlier step gave the lowest such product that a search found, whatever its barrier.", "series": [{"series": "A surface atom takes a neighbour's end group (the earlier steps: 1 × F₂; the group that moves: F)", "what_changes": "the surface and its site", "here": "bare Ge(100), with buckled dimers (p(2×2)); Ge"}, {"series": "A surface atom takes a neighbour's end group (the surface: bare Ge(100), with buckled dimers (p(2×2)); the earlier steps: 1 × X₂; the group that moves: X; the atom: Ge)", "what_changes": "the halogen X", "here": "F"}], "method": {"slab": "The slab was cut from the bulk crystal, with 7 atomic layers and an H-capped back. The lowest 2 layers and their H are held. For this record DFT relaxed all but the 32 held atoms of the slab's 74 (Ge₅₆H₁₆F₂), in a periodic cell of 11.31 by 11.31 Å at 90° (1.28 nm²) that is 25 Å high.", "dft": "Plane-wave PAW DFT, with a cutoff of 570 eV (around which the plane waves fade out), a 2×2 mesh of k-points shifted from Γ by 0.5 and 0.5 of a step, Gaussian smearing of 0.01 eV and a dipole correction. Structures were converged on r²SCAN+rVV10's own forces, to 0.03 eV/Å unless a doubt says otherwise, by our optimiser, in which a learned potential only chooses the next point. Each energy is then a single point with a search for lower electronic states, magnetic ones included. The values in HSE06-D3(BJ), rev-vdW-DF2 and RPBE are such single points on r²SCAN+rVV10's structures, and not those methods' own minima or saddles. RPBE has no dispersion term, so can put a state that dispersion binds, as it does a large adsorbed molecule, far too high.", "search": "Paths were searched with the potential PET-MAD (PET-MAD-S 1.6, learned from r²SCAN without spin), with D3(BJ) added. From 2 choices of reacting atoms it relaxed 95 poses with the bonds half made, tried to climb from 5 of them to saddles, and drove the bonds from 10 other starts, and found 9 paths, repeats included. The choices were of these sorts: from the bonded neighbour; from the neighbour, from which it parts. 5 of the lowest paths were then tried in DFT. The record gives the lowest, preferring those without side reactions. Each saddle has a negative curvature in DFT, and was followed down on both sides. A lower path, or another reaction altogether, may exist. Beside those counts, a second search from 24 new starts, with another learned potential, offered DFT two further paths. The path that is given came from it. The lowest product was also sought by a second search, from new starts.", "zero_point_terms": "They are harmonic, from the vibrations of 8 atoms at and around the reacting bonds, with all the others held.", "warnings": "The optimiser's points go through the program's interface for dynamics, which can warn of a trajectory's energy whenever the search jumps to an unrelated structure. A real change of electronic state at a given structure shows against its single point, and is then listed as a doubt."}, "known_errors": ["Against seven measured activation energies of eliminations from silanes, halodisilanes and germanes in the gas, r²SCAN+rVV10 with zero-point terms was off by 0.18 eV on average (8%), and missed our mark on the changes between like reactions (0.28 eV off, or about 100% of their mean size). On those molecules ωB97M-V (7%) and CCSD(T) (5%) met our marks. Taking SiF₂, SiCl₂, GeCl₂ or GeBr₂ out of a whole dimer on a perfect (100) terrace needed about twice the energy that their measured desorption temperatures imply (2.1 eV or 93% more, for an assumed prefactor of 10¹⁴ per second), which missed our mark, so a real face probably loses them by another route.", "In a random 44 steps with a whole barrier, a harder search from another seed moved that by a mean 0.04 eV (3%), and lowered no highest saddle by over 0.05 eV, but in two it found only a barrier 0.3 or 0.5 eV (5 or 48%) higher. Of eight with a partial or stray path, it lowered one by 1.05 eV (75% of those barriers' mean). Of 11 with no barrier, it gave a saddle in one. ", "Energies are electronic ones, extrapolated to no smearing, with no zero-point, thermal or entropy terms and no spin–orbit coupling. They hold for this slab and coverage, and the slab's size wasn't varied for this case.", "A surface that earlier steps prepared may not be in its lowest form. "], "doubts": ["The p(2×2) buckling stands in for the real face's closely related c(4×2)."], "reacting_bonds": {"mechanism_searched": "The reacting Ge atom takes F from the Ge atom to which it's bonded. The bond between the two is free to part or stay.", "site_and_mechanism": "from the bonded neighbour", "bonds_to_form": ["Ge50–F74"], "bonds_to_break": ["Ge53–F74"], "bonds_free_to_break_or_stay": ["Ge50–Ge53"]}, "outcome": "One saddle was found on the path.", "values": [{"quantity": "barrier", "definition": "The energy of the saddle less that of the surface before the step.", "eV": {"r²SCAN+rVV10": 1.41, "HSE06-D3(BJ)": 1.5, "rev-vdW-DF2": 1.23, "RPBE": 1.34}, "agreement": "The slab's 3 methods with dispersion span 0.27 eV, or 19% of r²SCAN+rVV10's value.", "zero_point_term_to_add_eV": {"r²SCAN+rVV10": -0.02}}, {"quantity": "reverse barrier", "definition": "The energy of the saddle less that of the path's end.", "eV": {"r²SCAN+rVV10": 0.29, "HSE06-D3(BJ)": 0.36, "rev-vdW-DF2": 0.24, "RPBE": 0.19}, "agreement": "The slab's 3 methods with dispersion span 0.12 eV, or 41% of r²SCAN+rVV10's value.", "zero_point_term_to_add_eV": {"r²SCAN+rVV10": -0.01}}, {"quantity": "reaction energy", "definition": "The energy of the path's end less that of the surface before the step. It's negative where the step releases energy. The product is the minimum in which this path ends, and may not be the lowest.", "eV": {"r²SCAN+rVV10": 1.13, "HSE06-D3(BJ)": 1.14, "rev-vdW-DF2": 0.99, "RPBE": 1.15}, "agreement": "The slab's 3 methods with dispersion agree on the sign, and span 0.15 eV, or 13% of r²SCAN+rVV10's value. RPBE, without dispersion, has the same sign as r²SCAN+rVV10.", "zero_point_term_to_add_eV": {"r²SCAN+rVV10": -0.01}}], "rate_constants": {"about": "log₁₀ of rates in s⁻¹ over one saddle at one site, by harmonic transition-state theory. Each takes its method's energies, and r²SCAN+rVV10's quantum vibrations of the atoms that the zero-point terms cover, with those under 50 cm⁻¹ raised to that. The spread is that of the methods with dispersion. It isn't the whole error, since tunnelling, other paths, anharmonic motion and the other atoms' entropy are left out. None is given where a barrier is too low for the theory, or from a molecule that the method binds by under 3kT. They haven't been checked against measurements, and aren't rates of growth or etching.", "tables": [{"of": "From the surface before the step over the saddle.", "rates": [{"celsius": 25, "log10_per_second": {"r²SCAN+rVV10": -10.8, "HSE06-D3(BJ)": -12.3, "rev-vdW-DF2": -7.7, "RPBE": -9.5}, "spread_in_decades": 4.6}, {"celsius": 250, "log10_per_second": {"r²SCAN+rVV10": -0.6, "HSE06-D3(BJ)": -1.5, "rev-vdW-DF2": 1.1, "RPBE": 0.1}, "spread_in_decades": 2.6}, {"celsius": 600, "log10_per_second": {"r²SCAN+rVV10": 4.8, "HSE06-D3(BJ)": 4.3, "rev-vdW-DF2": 5.9, "RPBE": 5.2}, "spread_in_decades": 1.6}]}, {"of": "Backwards from the path's end over the saddle.", "rates": [{"celsius": 25, "log10_per_second": {"r²SCAN+rVV10": 7.6, "HSE06-D3(BJ)": 6.4, "rev-vdW-DF2": 8.4, "RPBE": 9.2}, "spread_in_decades": 2.0}, {"celsius": 250, "log10_per_second": {"r²SCAN+rVV10": 9.7, "HSE06-D3(BJ)": 8.9, "rev-vdW-DF2": 10.1, "RPBE": 10.6}, "spread_in_decades": 1.2}, {"celsius": 600, "log10_per_second": {"r²SCAN+rVV10": 10.7, "HSE06-D3(BJ)": 10.3, "rev-vdW-DF2": 11.0, "RPBE": 11.3}, "spread_in_decades": 0.7}]}]}, "notes": ["A separate search over sites and conformers found no product of this equation alone that lies more than 0.05 eV below this path's."], "states": {"about": "All of these are r²SCAN+rVV10's, unless a key names another method. An atom's number is its place in the cell, and a bonded neighbour is any atom within about 1.3 times the sum of the covalent radii, which at a saddle can be a mere contact. Energies count from the surface before the step, with any arriving gas far away. An imaginary wavenumber is from DFT's curvature along a direction that the optimiser's model gave, so its size is a lower limit. Bader's charges are left out where their basins were doubtful, and on a slab with covalent bonds between like atoms, where their signs can mislead. Löwdin's are on another scale, and are too positive by the electrons that their orbitals miss, as their mean shows. A slab's gap and edges are those of the whole thin slab at its k-points, surface states and underside included, so they aren't the material's own. Those points omit Γ, so they can overstate even the slab's gap, and serve only to compare states. The dipole is the whole cell's, and is positive where its positive end is on top.", "in_order": [{"state": "the surface before the step", "is": "a minimum", "energy_eV": 0.0, "lengths_Å": {"Ge50–F74": 3.46, "Ge53–F74": 1.76, "Ge50–Ge53": 2.53}, "bonded_neighbours_Å": {"Ge50": "F73 1.75, Ge47 2.46, Ge42 2.46, Ge53 2.53", "Ge53": "F74 1.76, Ge45 2.46, Ge46 2.46, Ge50 2.53", "F74": "Ge53 1.76"}, "loewdin_charges_e": {"Ge50": 0.59, "Ge53": 0.56, "F74": -0.48, "mean of all atoms": 0.03}, "gap_eV": {"r²SCAN+rVV10": 0.58, "HSE06-D3(BJ)": 0.94}, "band_edges_from_the_vacuum_eV": {"r²SCAN+rVV10": {"highest_filled": -5.57, "lowest_empty": -4.99}, "HSE06-D3(BJ)": {"highest_filled": -5.72, "lowest_empty": -4.78}}, "dipole_e_Å": -0.55}, {"state": "the path's start", "is": "a minimum", "energy_eV": 0.0, "lengths_Å": {"Ge50–F74": 3.46, "Ge53–F74": 1.76, "Ge50–Ge53": 2.53}}, {"state": "the saddle", "is": "a saddle", "energy_eV": 1.41, "lengths_Å": {"Ge50–F74": 1.89, "Ge53–F74": 2.31, "Ge50–Ge53": 2.53}, "angles_deg": {"Ge53–F74–Ge50": 73, "Ge53–Ge50–F74": 61}, "imaginary_wavenumber_per_cm": 106, "bonded_neighbours_Å": {"Ge50": "F73 1.77, F74 1.89, Ge47 2.48, Ge42 2.48, Ge53 2.53", "Ge53": "F74 2.31, Ge46 2.43, Ge45 2.43, Ge50 2.53", "F74": "Ge50 1.89, Ge53 2.31"}, "loewdin_charges_e": {"Ge50": 0.88, "Ge53": 0.27, "F74": -0.48, "mean of all atoms": 0.03}, "gap_eV": {"r²SCAN+rVV10": 0.63, "HSE06-D3(BJ)": 0.96}, "dipole_e_Å": -0.47}, {"state": "the path's end", "is": "a minimum", "energy_eV": 1.13, "lengths_Å": {"Ge50–F74": 1.74, "Ge53–F74": 3.27, "Ge50–Ge53": 3.02}, "bonded_neighbours_Å": {"Ge50": "F74 1.74, F73 1.80, Ge47 2.45, Ge42 2.45, Ge53 3.02", "Ge53": "Ge46 2.44, Ge45 2.44, Ge50 3.02", "F74": "Ge50 1.74"}, "loewdin_charges_e": {"Ge50": 0.99, "Ge53": 0.11, "F74": -0.47, "mean of all atoms": 0.03}, "gap_eV": {"r²SCAN+rVV10": 0.46, "HSE06-D3(BJ)": 0.81}, "dipole_e_Å": -0.39}]}, "structures": {"about": "Positions in Å of the reacting groups and the atoms that hold them, with the vacuum along +z. The minima and saddles are r²SCAN+rVV10's. The slab is periodic in its plane, so two bonded atoms may be printed a cell apart.", "the path's start": "Ge42 7.12 7.01 14.00; Ge45 9.74 4.21 14.06; Ge46 12.76 7.23 14.06; Ge47 9.96 9.85 14.00; Ge50 9.08 7.89 15.19; Ge53 10.87 6.10 15.16; F73 8.63 8.34 16.83; F74 11.24 5.73 16.83", "the saddle": "Ge42 7.09 6.99 14.02; Ge45 9.74 4.15 14.09; Ge46 12.82 7.23 14.08; Ge47 9.98 9.88 14.01; Ge50 8.94 8.03 15.29; Ge53 10.69 6.28 14.76; F73 8.01 8.97 16.47; F74 9.82 7.15 16.72", "the path's end": "Ge42 7.06 6.99 13.98; Ge45 9.84 4.23 14.10; Ge46 12.74 7.14 14.10; Ge47 9.98 9.91 13.98; Ge50 8.47 8.50 15.29; Ge53 10.59 6.38 14.97; F73 7.21 9.76 15.58; F74 8.77 8.20 16.98"}, "run_times": ["search for the lowest product with the learned potential PET-MAD and D3(BJ), 2 runs (74 atoms): 158 to 247 s each on 16 vCPUs (AMD EPYC).", "r²SCAN+rVV10 relaxation, with the learned potential PET-MAD choosing the steps, 7 runs (72 to 74 atoms): 41 to 139 s each on 16 vCPUs (AMD EPYC).", "r²SCAN+rVV10 single point, with a search for lower electronic states, 10 runs (72 to 74 atoms): 121 to 201 s each on 16 vCPUs (AMD EPYC).", "r²SCAN+rVV10 relaxation of a molecule in the DFT code, with the learned potential PET-MAD choosing the steps (2 atoms): 16 s on 8 vCPUs (AMD EPYC).", "r²SCAN+rVV10 single point of a molecule in the DFT code, with a search for lower electronic states (2 atoms): 18 s on 8 vCPUs (AMD EPYC).", "relaxations with the learned potential PET-MAD and D3(BJ) (74 atoms): 123 s on 8 vCPUs (AMD EPYC).", "search for the step's paths with the learned potential PET-MAD and D3(BJ) (74 atoms): 1,584 s on 16 vCPUs (AMD EPYC).", "starts for a second search with the learned potential PET-MAD and D3(BJ) (74 atoms): 113 s on 8 vCPUs (Intel Xeon).", "searches for saddles and their ends with a learned potential, and not DFT (74 atoms): 22 s on one shared H100.", "single points on a second search's paths with the learned potential PET-MAD and D3(BJ) (74 atoms): 37 s on 4 vCPUs (AMD EPYC).", "r²SCAN+rVV10 search for saddles and their ends in the DFT code, with the learned potential PET-MAD choosing the steps (74 atoms): 1,647 s on 16 vCPUs (AMD EPYC).", "first guesses at the step's saddles with the learned potential PET-MAD and D3(BJ) (74 atoms): 135 s on 16 vCPUs (Intel Xeon).", "relaxations with a learned potential, and not DFT (74 atoms): 11 s on one shared H100.", "checks of the proposed structures with the learned potential PET-MAD and D3(BJ) (74 atoms): 14 s on 8 vCPUs (Intel Xeon).", "rev-vdW-DF2 single point, with a search for lower electronic states (74 atoms): 98 s on 16 vCPUs (AMD EPYC).", "RPBE single point, with a search for lower electronic states (74 atoms): 92 s on 16 vCPUs (AMD EPYC).", "HSE06-D3(BJ) single point, with a search for lower electronic states (74 atoms): 26 s on one H200.", "rev-vdW-DF2 single points on 2 structures in the DFT code, with a search for lower electronic states (74 atoms): 184 s on 16 vCPUs (AMD EPYC).", "RPBE single points on 2 structures in the DFT code, with a search for lower electronic states (74 atoms): 234 s on 16 vCPUs (AMD EPYC).", "HSE06-D3(BJ) single points on 2 structures in the DFT code, with a search for lower electronic states (74 atoms): 50 s on one H200.", "r²SCAN+rVV10 force constants by finite differences in the DFT code, 3 runs (74 atoms): 539 to 659 s each on 16 vCPUs (AMD EPYC)."]}